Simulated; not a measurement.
{"property": "charge levels of a point defect", "host": "quartz-type GeO₂", "formula": "GeO2", "space_group": "P3_121", "defect": "a vacancy of Ge", "symbol": "v_Ge", "method": "The defects' values and the gaps are calculated by DFT, and not measured. The main ones are the hybrid HSE06's, with PBE0's and r²SCAN's beside them where those were obtained. The program is the DFT code, a plane-wave PAW code, at 420 eV, with one mean-value k-point in each supercell. In every functional the cell is held at r²SCAN's lattice, and the host's sites and the distances between them are r²SCAN's. At each charge r²SCAN relaxed many starts in the small cell (sites, bonds made or broken, spins and random moves), and the best of those in the main cell. HSE06 then relaxed the best few at the charges that might be stable, with further starts where a carrier might settle on one atom. PBE0, whose gap is wider, relaxed HSE06's lowest states again. Charged cells have Kumagai and Oba's correction (Phys. Rev. B 89, 195205), by our own code, with the static permittivity. Band edges are the perfect crystal's in the same functional, a hybrid's from a coarse mesh plus r²SCAN's change to a fine one, and they aren't shifted to the measured gap. As a check of the size, r²SCAN's lowest structures were relaxed again in the large cell. There is no spin–orbit coupling, dispersion term or vibrational energy. Each run's spin is collinear and fixed. Open shells with no net spin were tried only on dangling bonds in a covalent crystal, or where some moments had turned over by themselves. Holes on separate anions were mostly tried only with parallel spins, so their net spin is undecided.", "known_error": "Against 60 measured levels of pairs, most of them in Si and none a deep one in an oxide, this method's HSE06 missed by 0.09 eV on average and by at most 0.42, so close levels or spins may be in the wrong order, and 14 of the 60 came out metastable or at or beyond a band's edge. Against 18 measured binding energies HSE06 missed by 0.21 eV on average and by at most 0.74, nearly always binding too strongly. Other functionals' values weren't checked against measurements. Levels in wide-gap oxides and nitrides are probably less sure, since they move with the share of exact exchange. The large cell moved about 95% of r²SCAN's levels and bindings by 0.09 eV or less, though it tends to move a layered host's further. Searching 61 defects again, with three times the random moves, found a lower state in HSE06 for 5 of them, by 0.2 to 0.5 eV, and at 7 of 183 stable charges.", "definitions": "Each charge has the lowest sites, shape and spin that were found for it, so a level may join states on unlike sites. Levels are thermodynamic. Stable charges, structures and unlabelled values are HSE06's. A level at or just beyond an edge is of a localised state, and may lie inside the real gap, above all where HSE06's is too narrow. Another functional's values are for the same charges, from its own valence band, and may lie outside its own gap. They're left out where no such state was obtained in it, or its lowest isn't counted. A state isn't counted if a carrier has over 30% of its weight spread on the far half of the atoms, so shallow, hydrogen-like levels are missing, and such a donor or acceptor shows as charged across the gap. Nor is one in which the host breaks down at an extreme charge, by joining its anions with more holes than the parts bring or by further atoms leaving their sites, though most that have a milder charge's shape do count, as do most pairs with v_O at +2. Such states weren't searched in full. A state's energy is its cell's less the perfect cell's, with its electrons exchanged at the valence band's top and no reservoir for its atoms. Its nearest atoms are in Å from its middle. An atom's moment is the spin in its share of the cell, which can be a neighbour's dangling bond's. A small v is a vacancy.", "notes_with_values_in_HSE06_unless_they_name_another_method": ["Some of these results are doubtful; see the notes after them."], "band_gap_eV": {"HSE06": 5.47, "PBE0": 6.21, "r2SCAN": 4.22}, "stable_charges_in_HSE06": [0, -2, -4], "charge_transition_levels": [{"transition": "(0/-2)", "above_valence_band_eV": {"HSE06": 3.53, "PBE0": 3.92, "r2SCAN": 2.54, "r2SCAN_in_the_large_cell": 2.65}, "below_conduction_band_in_HSE06_eV": 1.94}, {"transition": "(-2/-4)", "above_valence_band_eV": {"HSE06": 4.59, "PBE0": 4.99, "r2SCAN": 3.57, "r2SCAN_in_the_large_cell": 3.59}, "below_conduction_band_in_HSE06_eV": 0.87}], "levels_of_metastable_charges_between": [{"transition": "(0/-1)", "above_valence_band_eV": {"HSE06": 3.72, "PBE0": 4.1, "r2SCAN": 2.69, "r2SCAN_in_the_large_cell": 2.73}, "below_conduction_band_in_HSE06_eV": 1.75}, {"transition": "(-1/-2)", "above_valence_band_eV": {"HSE06": 3.33, "PBE0": 3.73, "r2SCAN": 2.38, "r2SCAN_in_the_large_cell": 2.58}, "below_conduction_band_in_HSE06_eV": 2.13}, {"transition": "(-2/-3)", "above_valence_band_eV": {"HSE06": 4.99, "PBE0": 5.38, "r2SCAN": 3.89, "r2SCAN_in_the_large_cell": 3.76}, "below_conduction_band_in_HSE06_eV": 0.48}, {"transition": "(-3/-4)", "above_valence_band_eV": {"HSE06": 4.19, "PBE0": 4.6, "r2SCAN": 3.24, "r2SCAN_in_the_large_cell": 3.41}, "below_conduction_band_in_HSE06_eV": 1.27}], "states": [{"method": "HSE06", "charge": 0, "stable_for_fermi_levels_eV": [0.0, 3.53], "net_spin_μB": 0, "structure": "One O lies between the sites, with 2 O at 1.39 to 1.43 Å. One O lies between the sites, with 2 Ge at 1.79 to 1.81 Å. A 2-fold site of O is empty, 2.93 Å from the O and 1.13 Å from the O. A 4-fold site of Ge is empty, 1.18 Å from the O and 1.60 Å from the O. A 2-fold site of O is empty, 1.65 Å from the O and 2.05 Å from the O. Those two atoms are 2.62 Å apart.", "energy_eV": {"HSE06": 4306.231}, "of_which_Kumagai_Oba_correction_eV": 0, "nearest_atoms": ["O -1.48 0.14 0.07", "O 1.10 -0.29 -0.08", "Ge 1.85 -0.31 -1.70", "O -1.34 -0.09 -1.29", "O -1.11 1.50 0.29", "Ge 0.96 -1.68 1.06", "O -0.33 -2.78 1.70", "O 1.74 1.08 -2.83", "Ge -0.26 -3.87 3.10"], "next_state_found": {"method": "HSE06", "higher_by_eV": {"HSE06": 0.15}, "net_spin_μB": 0, "structure": "One O lies between the sites, with 2 O at 1.41 to 1.42 Å. One O lies between the sites, with 2 Ge at 1.79 to 1.80 Å. One O lies between the sites, with 1 O at 1.42 Å and 1 Ge at 1.79 Å. A 2-fold site of O is empty, 2.48 Å from the O, 1.18 Å from the O and 2.93 Å from the O. A 4-fold site of Ge is empty, 1.24 Å from the O, 1.57 Å from the O and 1.43 Å from the O. A 2-fold site of O is empty, 1.07 Å from the O, 3.01 Å from the O and 1.12 Å from the O. A 2-fold site of O is empty, 2.71 Å from the O, 1.98 Å from the O and 1.81 Å from the O."}}, {"method": "HSE06", "charge": -1, "stable_for_fermi_levels_eV": null, "net_spin_μB": 1, "structure": "One O lies between the sites, with 2 Ge at 1.73 to 1.91 Å. One O lies between the sites, with 1 O at 1.44 Å and 1 Ge at 1.81 Å. A 2-fold site of O is empty, 1.20 Å from the O and 2.45 Å from the O. A 4-fold site of Ge is empty, 2.86 Å from the O and 1.20 Å from the O. A 2-fold site of O is empty, 3.83 Å from the O and 1.44 Å from the O. Those two atoms are 3.36 Å apart. Its largest moments, in μB, are 0.96 on O.", "energy_eV": {"HSE06": 4309.949}, "of_which_Kumagai_Oba_correction_eV": 0.446}, {"method": "HSE06", "charge": -2, "stable_for_fermi_levels_eV": [3.53, 4.59], "net_spin_μB": 0, "structure": "One O lies between the sites, with 2 Ge at 1.74 to 1.89 Å. One O lies between the sites, with 1 O at 1.44 Å and 1 Ge at 1.81 Å. A 2-fold site of O is empty, 1.26 Å from the O and 2.41 Å from the O. A 4-fold site of Ge is empty, 2.92 Å from the O and 1.17 Å from the O. A 2-fold site of O is empty, 3.86 Å from the O and 1.41 Å from the O. Those two atoms are 3.35 Å apart. Of the host's other atoms, these have drawn together: Ge–O from 3.42 to 1.98 Å.", "energy_eV": {"HSE06": 4313.282}, "of_which_Kumagai_Oba_correction_eV": 1.208, "nearest_atoms": ["O 2.14 -0.28 -0.48", "O -0.89 -0.10 0.95", "O -1.28 -1.45 1.27", "Ge -2.01 1.05 1.77", "Ge 2.10 -0.99 -2.07", "O -2.79 2.23 0.78", "Ge 4.01 -0.48 -0.25", "O -1.31 -1.64 -2.14", "O 3.83 -1.31 -1.91", "Ge -0.23 -2.51 -3.55"], "next_state_found": {"method": "HSE06", "higher_by_eV": {"HSE06": 0.56}, "net_spin_μB": 0, "structure": "One O lies between the sites, with 2 Ge at 1.73 to 1.93 Å. One O lies between the sites, with 2 Ge at 1.73 to 1.92 Å. A 2-fold site of O is empty, 1.12 Å from the O and 3.87 Å from the O. A 4-fold site of Ge is empty, 2.76 Å from the O and 2.85 Å from the O. A 2-fold site of O is empty, 3.77 Å from the O and 1.20 Å from the O. Those two atoms are 4.83 Å apart. Of the host's other atoms, these have drawn together: O–O from 2.88 to 1.45 Å."}}, {"method": "HSE06", "charge": -3, "stable_for_fermi_levels_eV": null, "net_spin_μB": 1, "structure": "One O lies between the sites, with 2 Ge at 1.73 to 1.89 Å. One O lies between the sites, with 2 Ge at 1.73 to 1.91 Å. A 2-fold site of O is empty, 1.23 Å from the O and 3.84 Å from the O. A 4-fold site of Ge is empty, 2.93 Å from the O and 2.91 Å from the O. A 2-fold site of O is empty, 3.88 Å from the O and 1.25 Å from the O. Those two atoms are 4.84 Å apart. Of the host's other atoms, these have drawn together: Ge–O from 3.42 to 1.98 Å. Its largest moments, in μB, are 0.96 on O.", "energy_eV": {"HSE06": 4318.273}, "of_which_Kumagai_Oba_correction_eV": 2.481}, {"method": "HSE06", "charge": -4, "stable_for_fermi_levels_eV": [4.59, 5.47], "net_spin_μB": 0, "structure": "One O lies between the sites, with 2 Ge at 1.75 to 1.87 Å. One O lies between the sites, with 2 Ge at 1.73 to 1.91 Å. A 2-fold site of O is empty, 1.30 Å from the O and 3.79 Å from the O. A 4-fold site of Ge is empty, 3.00 Å from the O and 2.88 Å from the O. A 2-fold site of O is empty, 3.90 Å from the O and 1.21 Å from the O. Those two atoms are 4.81 Å apart. Of the host's other atoms, these have drawn together: Ge–O from 3.42 to 1.99 Å and Ge–O from 3.42 to 1.97 Å.", "energy_eV": {"HSE06": 4322.466}, "of_which_Kumagai_Oba_correction_eV": 4.147, "nearest_atoms": ["O 2.39 -0.63 -0.46", "O -1.76 1.66 0.36", "Ge -2.32 1.30 1.96", "Ge 2.37 -1.45 -2.00", "Ge 4.21 -0.92 -0.12", "Ge -2.89 3.18 0.15", "O -1.24 -2.00 1.97", "O -1.17 -2.13 -1.91", "O 4.06 -1.86 -1.75", "Ge -2.56 -1.53 3.36", "Ge -0.03 -2.97 -3.31"], "next_state_found": {"method": "HSE06", "higher_by_eV": {"HSE06": 0.35}, "net_spin_μB": 0, "structure": "One O lies between the sites, with 2 Ge at 1.75 to 1.85 Å. A 2-fold site of O is empty, 1.29 Å from the O. A 4-fold site of Ge is empty, 2.99 Å from the O. The two empty sites are 1.74 Å apart. Of the host's other atoms, these have drawn together: Ge–O from 3.42 to 2.00 Å, O–Ge from 3.42 to 2.00 Å and O–Ge from 3.42 to 1.95 Å."}}], "search": {"charges_tried": [-6, -5, -4, -3, -2, -1, 0, 1, 2], "r2SCAN_relaxations_in_the_small_cell": 549, "r2SCAN_relaxations_in_the_main_cell": 57, "HSE06_relaxations": 39}, "host_crystal": {"lattice": "relaxed in r²SCAN", "primitive_cell_Å": ["4.9865 0.0000 0.0000", "-2.4932 4.3184 0.0000", "0.0000 0.0000 5.6772"], "atoms_Å": ["Ge 2.2495 0.0000 1.8924", "Ge -1.1247 1.9481 3.7848", "Ge 1.3685 2.3703 0.0000", "O -1.2737 3.0090 2.4028", "O 0.5242 1.7109 4.2952", "O 0.7495 3.9169 0.5104", "O 3.2427 0.4015 3.2744", "O 1.2196 1.3094 1.3820", "O 3.0174 2.6075 5.1668"], "static_permittivity_in_r2SCAN_xx_yy_zz": [5.9, 5.9, 6.0], "supercells": {"small": {"atoms": 72, "nearest_image_Å": 10.3}, "main": {"atoms": 126, "nearest_image_Å": 12.4, "matrix": [[0, 1, -2], [2, -1, 0], [-3, -2, 0]], "k_point": [0.23, 0.353, -0.208]}, "large": {"atoms": 270, "nearest_image_Å": 16}}}, "notes_on_the_results": {"notes_with_values_in_HSE06_unless_they_name_another_method": ["v_Ge(-4) has a charge correction of 4.1 eV, so its energy is less sure.", "v_Ge(-4) fits a point charge poorly, so its correction may be off by 0.3 eV, by a rough estimate.", "In r²SCAN, at some Fermi levels, the atoms of v_Ge are lower as another defect of charge +2, which isn't counted. There: One Ge lies between the sites, with 4 O at 1.71 to 1.93 Å. One O lies 0.35 Å from a 4-fold site of Ge, with 3 O at 1.43 to 1.49 Å. A 2-fold site of O is empty, 3.05 Å from the Ge and 2.02 Å from the O. A 4-fold site of Ge is empty, 1.32 Å from the Ge and 3.39 Å from the O. The two empty sites are 1.75 Å apart. Those two atoms are 4.67 Å apart.", "v_Ge(+1) has a state in which atoms of the host have joined or left their sites to take the further holes, which isn't counted. It would lie under the less positive charges for a Fermi level below 2.08 eV.", "v_Ge(+2) has a state in which atoms of the host have joined or left their sites to take the further holes, which isn't counted. It would lie under the less positive charges for a Fermi level below 2.06 eV.", "In HSE06 the host traps a hole by itself, 0.03 eV from the band's edge, so a further one that a defect holds no more than 0.05 eV deeper isn't counted."]}, "run_times": ["search of many r²SCAN relaxations, four at a time, in the small cell, 10 runs (71 atoms): 117 to 2,333 s each on 16 vCPUs (AMD EPYC).", "r²SCAN relaxation, in the main cell, 58 runs: 32 to 440 s each on 8 vCPUs (AMD EPYC).", "HSE06 band edges, in the primitive cell (9 atoms): 16 s on 32 vCPUs (AMD EPYC).", "r²SCAN band edges, in the primitive cell, 2 runs (9 atoms): 5 to 15 s each on 32 vCPUs (AMD EPYC).", "HSE06 relaxation, in the main cell, 40 runs: 5 to 31 s each on one H100.", "r²SCAN relaxation, in the large cell, 6 runs: 4 to 12 s each on one H100.", "PBE0 relaxation, in the main cell, 6 runs: 5 to 11 s each on one H100.", "PBE0 band edges, in the primitive cell (9 atoms): 15 s on 32 vCPUs (AMD EPYC)."]}